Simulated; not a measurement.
{"material": "amorphous Ta₇₇Nb₂₃ oxide", "family": "optical oxide films and glasses", "design": {"base": "Ta", "second": "Nb", "second_percent": 23, "third": null, "third_percent": 0, "fourth": null, "fourth_percent": 0}, "nominal_atomic_percent": {"Nb": 6.57, "O": 71.43, "Ta": 22.0}, "method": "One cell of this glass, which learned potentials quenched from the melt and DFT then relaxed. One cell's values scatter about the glass's. Springs kept the hot anions from pairing. So fast a quench leaves more disorder than a real glass has, and the composition may really crystallise or unmix. VASP then calculated the cells in r²SCAN+rVV10 at one k-point, without spin. A cell counts as relaxed if no force is over 0.15 eV/Å. A learned potential proposes how the ions follow a strain or a field, and directions in which it slides are pinned. That can leave one cell's modulus a fifth too high. The moduli are Voigt's averages, an upper bound. Neighbours are counted within 1.32 times the cation's usual distance to its three nearest anions, and their means are over the cations. The mean bond length averages each kind of bond's median. The formation energy is from the elements' crystals and molecules, whose runs had their own cutoff and k-meshes, with no correction. The electrons' responses are plain r²SCAN's. The spectrum is of independent electrons on a finer mesh, with the empty bands raised by HSE06's shift. Tauc's line is fitted where α is 30,000 to 200,000 per cm, and no gap is given where it ends well below the cells' lowest transitions. The index is at 633 nm, from ε∞ in a finite field, with that spectrum's dispersion.", "check_against_measurements": {"summary": "Against measurements on dense films and bulk glasses of oxides and oxynitrides, this method's mean error, and its root-mean-square error in a change, were: density 1% low and 5% (45 cases); Young's modulus 18% low and 21% (29 cases); index 1% high and 3% (34 cases); dielectric constant κ 3% low and 37% (76 cases); Tauc gap 13% low and 23% (31 cases, and 1 with no value). Over amorphous materials of all sorts, they were 1% high and 2% for 50 bond lengths, and 1% high and 13% for 53 coordination numbers. No formation energy or thermal conductivity was compared.", "properties": {"density": {"bar": "met", "least_change_taken_as_resolved": "12%"}, "Young's modulus": {"bar": "missed, with an error in a change of 21% (23% among films), against a bar of 11% and 64% for predicting no change", "least_change_taken_as_resolved": "26%"}, "refractive index": {"bar": "missed, with an error in a change of 4.1% among films, against a bar of 3.5% and 19% for predicting no change", "least_change_taken_as_resolved": "7%"}, "dielectric constant κ": {"bar": "missed, with an error in a change of 37% (45% among films), against a bar of 15% and 90% for predicting no change", "least_change_taken_as_resolved": "57%"}, "Tauc gap": {"bar": "missed, with an error in a change of 23%, against a bar of 9% and 39% for predicting no change", "least_change_taken_as_resolved": "26%"}, "mean bond length": {"bar": "missed, with an error in a change of 2.7% among films, against a bar of 2% and 22% for predicting no change", "least_change_taken_as_resolved": "4%"}, "mean coordination number": {"bar": "missed, with an error in a change of 13% (15% among films), against a bar of 10% and 69% for predicting no change", "least_change_taken_as_resolved": "17%"}}}, "atoms_in_the_cell": {"Nb": 7, "O": 70, "Ta": 21}, "density_g_per_cm3": 6.703, "youngs_modulus_gpa": 107.415, "mean_coordination": 5.714, "mean_bond_length_angstrom": 1.971, "formation_energy_ev_per_atom": -2.994, "static_dielectric_constant": 22.429, "refractive_index": 2.156, "tauc_gap_ev": 4.169, "bulk_modulus_gpa": 80.913, "shear_modulus_gpa": 42.0, "electronic_dielectric_constant": 4.432, "hse06_gap_between_levels_at_gamma_ev": 4.347, "failures": [], "structure_from_the_learned_potential": {"cubic_cell_side_angstrom": 11.173, "positions_angstrom": {"Nb": [[2.471, 8.939, 5.222], [8.768, 6.272, 2.729], [1.832, 0.922, 6.506], [5.454, 8.699, 6.282], [6.479, 3.701, 4.062], [5.24, 2.708, 7.512], [6.129, 10.42, 10.709]], "O": [[2.065, 11.162, 10.935], [3.654, 0.887, 1.965], [11.099, 1.99, 10.834], [0.421, 5.951, 2.564], [4.228, 10.173, 5.34], [5.817, 10.786, 3.415], [9.51, 1.06, 8.419], [6.612, 3.544, 2.11], [1.692, 7.804, 3.775], [5.812, 7.173, 7.516], [9.076, 9.601, 7.761], [6.334, 2.801, 10.94], [4.162, 3.724, 0.896], [6.696, 1.568, 7.724], [2.093, 4.825, 0.224], [5.51, 3.449, 5.867], [5.192, 2.151, 3.448], [7.403, 9.577, 0.887], [4.569, 11.004, 9.714], [7.421, 10.881, 9.565], [9.148, 5.315, 1.124], [9.968, 7.889, 2.191], [5.027, 8.88, 1.56], [0.358, 9.107, 8.932], [0.183, 1.642, 5.987], [7.915, 2.751, 4.849], [3.646, 8.614, 7.07], [10.318, 6.667, 8.5], [10.763, 3.72, 7.695], [0.656, 5.643, 6.337], [3.454, 2.364, 10.161], [1.32, 8.289, 6.454], [7.874, 7.696, 9.186], [11.013, 4.598, 10.045], [8.829, 3.261, 9.737], [4.987, 4.104, 8.737], [7.73, 5.092, 3.803], [2.345, 10.694, 7.953], [3.087, 8.631, 9.987], [2.371, 8.812, 1.206], [7.033, 5.439, 10.312], [6.497, 9.986, 7.051], [3.659, 1.684, 7.569], [5.915, 0.593, 0.77], [3.967, 7.523, 4.85], [3.483, 6.593, 1.82], [5.607, 8.404, 10.354], [8.745, 0.544, 5.942], [0.116, 3.591, 1.792], [6.377, 8.46, 4.644], [1.45, 10.593, 5.537], [1.189, 1.625, 8.504], [4.387, 6.199, 10.42], [5.05, 5.106, 3.856], [9.639, 8.819, 10.851], [0.59, 7.005, 0.332], [0.256, 9.773, 1.929], [10.524, 3.726, 4.619], [9.889, 1.288, 3.361], [3.039, 1.464, 5.078], [1.803, 6.787, 8.578], [8.806, 2.72, 1.205], [2.764, 10.262, 3.386], [9.881, 6.418, 4.356], [2.199, 4.371, 8.846], [7.309, 7.322, 2.382], [0.962, 1.064, 2.152], [2.188, 5.024, 4.207], [8.398, 9.791, 3.104], [9.638, 0.196, 0.879]], "Ta": [[9.766, 8.387, 9.033], [2.104, 8.599, 8.36], [8.056, 0.046, 7.617], [5.239, 2.344, 1.398], [0.318, 5.083, 0.64], [9.68, 1.962, 4.996], [7.842, 3.85, 11.151], [0.78, 7.861, 2.009], [9.326, 9.652, 1.377], [0.545, 5.344, 8.247], [6.64, 9.184, 2.847], [3.519, 4.324, 10.194], [3.938, 7.86, 0.379], [2.015, 10.853, 1.653], [6.262, 6.879, 9.364], [10.579, 2.432, 9.069], [3.564, 6.13, 3.652], [2.885, 0.74, 9.426], [4.138, 0.422, 3.885], [10.461, 1.895, 1.463], [0.238, 5.323, 4.548]]}}, "structure_relaxed_by_dft": {"cubic_cell_side_angstrom": 11.133, "positions_angstrom": {"Nb": [[2.484, 8.917, 5.194], [8.773, 6.264, 2.73], [1.825, 0.947, 6.487], [5.44, 8.632, 6.259], [6.436, 3.693, 4.024], [5.225, 2.735, 7.505], [6.099, 10.361, 10.688]], "O": [[2.026, 0.014, 10.905], [3.651, 0.877, 1.954], [11.088, 2.017, 10.821], [0.383, 5.933, 2.539], [4.234, 10.144, 5.323], [5.831, 10.78, 3.424], [9.45, 1.058, 8.414], [6.57, 3.549, 2.05], [1.734, 7.723, 3.742], [5.778, 7.106, 7.467], [9.041, 9.554, 7.725], [6.26, 2.776, 10.86], [4.114, 3.758, 0.915], [6.664, 1.571, 7.712], [2.047, 4.814, 0.188], [5.494, 3.455, 5.852], [5.177, 2.157, 3.413], [7.388, 9.536, 0.893], [4.539, 10.939, 9.703], [7.396, 10.807, 9.538], [9.15, 5.305, 1.113], [9.948, 7.886, 2.198], [5.02, 8.916, 1.519], [0.346, 9.067, 8.916], [0.184, 1.645, 5.966], [7.861, 2.728, 4.815], [3.62, 8.587, 7.031], [10.3, 6.629, 8.432], [10.687, 3.693, 7.64], [0.712, 5.596, 6.297], [3.5, 2.355, 10.139], [1.289, 8.282, 6.408], [7.85, 7.574, 9.124], [10.966, 4.556, 9.979], [8.78, 3.252, 9.747], [4.999, 4.171, 8.707], [7.718, 5.055, 3.754], [2.339, 10.658, 7.923], [3.071, 8.61, 9.948], [2.367, 8.797, 1.2], [6.976, 5.422, 10.392], [6.464, 9.934, 7.043], [3.652, 1.695, 7.56], [5.917, 0.589, 0.782], [3.973, 7.486, 4.857], [3.482, 6.59, 1.8], [5.602, 8.336, 10.297], [8.701, 0.518, 5.924], [0.134, 3.587, 1.821], [6.358, 8.43, 4.618], [1.466, 10.574, 5.512], [1.188, 1.623, 8.499], [4.344, 6.183, 10.378], [5.03, 5.097, 3.821], [9.588, 8.763, 10.809], [0.568, 6.98, 0.314], [0.264, 9.746, 1.913], [10.456, 3.707, 4.593], [9.84, 1.253, 3.353], [3.048, 1.489, 5.07], [1.815, 6.753, 8.534], [8.779, 2.707, 1.254], [2.775, 10.215, 3.387], [9.859, 6.422, 4.365], [2.2, 4.32, 8.792], [7.307, 7.309, 2.383], [0.981, 1.077, 2.193], [2.175, 4.962, 4.145], [8.398, 9.79, 3.101], [9.632, 0.21, 0.829]], "Ta": [[9.705, 8.329, 8.99], [2.074, 8.574, 8.315], [7.999, 0.037, 7.605], [5.18, 2.329, 1.362], [0.261, 5.057, 0.632], [9.618, 1.939, 4.986], [7.771, 3.812, 0.041], [0.786, 7.832, 1.99], [9.312, 9.633, 1.362], [0.561, 5.298, 8.202], [6.64, 9.182, 2.833], [3.507, 4.321, 10.174], [3.932, 7.853, 0.358], [2.016, 10.82, 1.651], [6.214, 6.785, 9.322], [10.517, 2.44, 9.06], [3.53, 6.12, 3.63], [2.868, 0.747, 9.391], [4.138, 0.43, 3.89], [10.443, 1.88, 1.49], [0.241, 5.287, 4.521]]}}, "run_times": ["melt and quench on the learned potential PET-MAD-S 1.6 (with VASP's single points, to correct its pressure), 6 runs (98 atoms): 7,045 to 9,386 s each on 4 vCPUs (AMD EPYC).", "r²SCAN+rVV10 relaxation in VASP, 6 runs (98 atoms): 424 to 1,034 s each on 16 vCPUs (AMD EPYC, Intel Xeon).", "r²SCAN response to a field in VASP, 4 runs (98 atoms): 1,838 to 2,974 s each on 16 vCPUs (AMD EPYC, Intel Xeon).", "r²SCAN+rVV10 force constants in VASP, 4 runs (98 atoms): 598 to 805 s each on 16 vCPUs (AMD EPYC, Intel Xeon).", "r²SCAN+rVV10 elastic constants in VASP, 6 runs (98 atoms): 1,025 to 1,674 s each on 16 vCPUs (AMD EPYC, Intel Xeon).", "HSE06 levels in VASP, 4 runs (98 atoms): 252 to 311 s each on 16 vCPUs (AMD EPYC, Intel Xeon).", "r²SCAN optical spectrum in VASP, 4 runs (98 atoms): 658 to 973 s each on 16 vCPUs (AMD EPYC, Intel Xeon).", "r²SCAN response to a field in VASP (again, by damped steps, as the Born charges had missed their sum rule) (98 atoms): 5,507 s on 16 vCPUs (AMD EPYC)."]}